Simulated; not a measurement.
{"formula": "IrCu2Zn", "space_group": "I-4m2", "property": "electric field gradients and quadrupole couplings", "method": {"name": "r²SCAN", "program": "dft", "known_error": "These runs use's own PAW data, which differ from the ground state's."}, "notes": ["The gradients are for atoms at rest. Vzz is the tensor's principal value of largest size. A coupling is the size of eQVzz/h, for the isotope's tabulated quadrupole moment Q (Stone, IAEA, INDC(NDS)-0833, 2021). A site's number counts its element's sites in the structure's order.", "Spin–orbit coupling is left out, which can move the gradients at and beside Ir. In our tests it moved some heavy elements' by next to nothing, and Bi's in Bi₂Se₃ by over half."], "caution": "Some of these results are doubtful; see the notes after them.", "structure": {"cell": {"a": 3.786, "c": 7.078}, "sites": [["Ir", "2a", 0, 0, 0], ["Cu", "2b", 0, 0, 0.5], ["Cu", "2c", 0, 0.5, 0.25], ["Zn", "2d", 0, 0.5, 0.75]], "relaxed_in": "r²SCAN", "starting_structure": "a calculated one from the Alexandria database"}, "values": {"sites": {"Ir": {"Vzz_1e21_V_per_m2": 4.41, "asymmetry": 0.0, "Vzz_axis": "along c", "isotope": "191Ir", "quadrupole_coupling_size_MHz": 87.0, "highest_NQR_line_MHz": 43.5}, "Cu1": {"Vzz_1e21_V_per_m2": 4.48, "asymmetry": 0.0, "isotope": "63Cu", "quadrupole_coupling_size_MHz": 23.8, "highest_NQR_line_MHz": 11.9}, "Cu2": {"Vzz_1e21_V_per_m2": -1.67, "asymmetry": 0.0, "isotope": "63Cu", "quadrupole_coupling_size_MHz": 8.86, "highest_NQR_line_MHz": 4.43}, "Zn": {"Vzz_1e21_V_per_m2": -2.2, "asymmetry": 0.0, "isotope": "67Zn", "quadrupole_coupling_size_MHz": 6.48, "highest_NQR_line_MHz": 1.95}}}, "ground_state": {"method": "r²SCAN", "program": "dft", "energy_above_hull_meV_per_atom": 70, "magnetic_order": "none"}, "notes_on_the_results": {"notes": ["By Löwdin's projections in the DFT code, Ir's d orbitals hold 8.54 electrons, and dxy + dx²−y² − (dxz + dyz)/2 − dz² is −0.09, with z along the axis of Vzz. These counts move charge from anions to cations, so they compare only between sites with like neighbours, and to about 0.03 electron. A positive imbalance makes Vzz more positive, but uneven p orbitals, which aren't counted, often outweigh it.", "The gradient at Ir is less sure than the known error says.", "At Cu1, Cu2 and Zn, a coarser mesh of k-points may change the gradient by up to a quarter, or by 0.04 × 10²¹ V/m² where it is small.", "The remaining notes are on the crystal's structure and ground state.", "Another structure of this formula, one from Alexandria in space group P4/mmm, lies 54 meV per atom below the crystal."]}, "run_times": {"this_property": ["r²SCAN single point with electric field gradients (4 atoms, 21,296 k-points): 3.7 min on 4 vCPUs (Intel Xeon).", "r²SCAN single point with electric field gradients on a coarser k-mesh as a check (4 atoms, 7,776 k-points): 52 s on 4 vCPUs (Intel Xeon).", "r²SCAN single point (4 atoms, 4,500 k-points): 56 s on 4 vCPUs (Intel Xeon).", "Together these used 22 vCPU-minutes."]}}